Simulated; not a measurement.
{"material": "amorphous SiO₂/largely crystalline HfO₂ with an oxide layer of 75% Al and 25% Ce", "family": "dipole layers between amorphous silica and largely crystalline hafnia", "design": {"dopant": "Al", "codopant": "Ce", "share": 25}, "added_cations_1e14_per_cm2": {"Al": 5.44, "Ce": 1.81}, "method": "Learned potentials made this structure. NEP89 quenched the two films, and PET-MAD relaxed them, and then, with every mass set to 25 u, melted the middle of the stack at 5000 K, held it at 3200 K for 4.5 ps, cooled it to 1400 K in 9 ps and then to 100 K, and relaxed it. r²SCAN at 500 eV (PAW, Γ point, dipole correction) then relaxed it for up to 12 steps, towards 0.12 eV/Å. Atoms tagged 0 stayed where the potentials put them, and those tagged 2 moved as one body. The undoped stacks' and crystalline oxides' values were calculated beforehand in the DFT code, with the same PAW files. A threshold shift is the vacuum step of a blank, which is the same stack with a layer of HfO₂, less this stack's.", "check_against_measurements": "This method missed its check: for six elements, differences between mean shifts were 0.32 V off, where 0.25 was allowed and predicting no change gives 0.44. That supports a large change's direction, and not its size. The other quantities are unchecked. Measured with Al alone, in other stacks: +40 mV for each 10¹⁴/cm² (Suarez-Segovia et al., IEEE Electron Device Letters), and +0.12 V for 0.56 nm of its oxide (Zheng et al., IEEE Transactions on Electron Devices, 2022). No measured shift was compared for Ce.", "limits": "There is no silicon channel, gate metal or fixed charge, and the layer was put at the interface by hand. The potentials have no explicit long-range electrostatics. PET-MAD's energies favour large dipoles more than r²SCAN's do, so it probably exaggerates differences between layers. The slab's free faces can set its gap. The melt's height is fixed by an assumed volume for each oxide, which the added thickness mostly repeats.", "note": "This is one small glass. Its step scatters from glass to glass by 0.6 to 1.2 V, depending on the layer, so only the mean of many is a prediction. A state's shares are as the DFT code divides it among the atoms, and another division would give other shares.", "zero_of_the_shifts": "The blank only adds HfO₂ to HfO₂, which should shift nothing, yet its vacuum step lies 0.26 ± 0.05 V from that of the stack with no layer, for an unknown cause. So the zero of these shifts is unsure by about that much, and those from the blank were mostly more negative than the measured ones. This layer's mean shift is negative from the blank and positive from the stack with no layer, so the calculation doesn't show which way it moves a threshold.", "threshold_shift_of_all_cells_V": {"mean": -0.021, "standard_error": 0.073, "cells": 122, "mean_from_the_stack_with_no_layer": 0.248}, "r2SCAN": {"vacuum_step_hafnia_less_silica_eV": -2.188, "slab_gap_eV": 0.611, "highest_filled_state_shares": {"O": 0.93, "Si": 0.01, "Hf": 0.0, "Al": 0.04, "Ce": 0.02}, "lowest_empty_state_shares": {"O": 0.04, "Si": 0.0, "Hf": 0.0, "Al": 0.0, "Ce": 0.96}, "threshold_shift_V": 0.596, "largest_force_left_eV_per_angstrom": 0.07, "dopants": {"Al": {"effective_coordination_number": 3.89, "oxygen_bond_angstrom": 1.778, "share_of_its_oxygens_on_Si": 0.47, "share_of_its_oxygens_on_Hf": 0.42}, "Ce": {"effective_coordination_number": 4.85, "oxygen_bond_angstrom": 2.249, "share_of_its_oxygens_on_Si": 0.3, "share_of_its_oxygens_on_Hf": 0.5}}, "Si_O_Si_bridges": 42, "oxygens_on_one_Si": 12, "O_O_bonds": 0}, "structure_from_the_learned_potentials": {"cell_angstrom": [10.5, 10.5, 29.0], "elements": "O O O Si O Si O Si O O O Si Si O Si O Si O O Si O O O Si Si O O O Si Si O Si O Si O Si O Si O Si O O Si O Si O O O O Si O O O O O O O O O O Si O Si O Si O O O O O Si O O O O O Hf O Hf Hf Hf Hf O O O O Hf O O Hf O O Hf O O Hf O O Hf O O O Hf O O O O Hf O Hf Hf O O O Hf O Hf O Hf O Hf O O Hf O O O O O O O O O O Hf Hf O Hf O Hf O O Hf O Al O Al Al O O Al O O O O Al O O Ce O Ce O O Al O", "tags": "000101100101110000010110110111000110101010011011010010101100001101010001111121112211212122222212221121112121221222111212111222212112112122122112111111111111111111111", "positions_angstrom": [[5.747, 2.725, 7.798], [1.735, 3.892, 5.83], [0.318, 4.396, 7.976], [6.238, 3.122, 9.313], [6.294, 5.914, 7.658], [6.541, 1.753, 11.963], [0.846, 3.911, 10.363], [0.259, 4.372, 6.349], [9.318, 0.576, 5.568], [7.512, 10.34, 18.108], [5.131, 6.697, 5.562], [9.592, 7.497, 10.895], [0.457, 5.147, 9.44], [0.627, 2.074, 12.177], [8.843, 1.992, 6.228], [10.344, 5.91, 5.946], [7.461, 5.685, 8.76], [9.013, 8.357, 6.208], [1.593, 8.544, 7.932], [6.624, 7.789, 10.816], [6.5, 4.325, 5.607], [6.036, 7.541, 12.299], [1.565, 10.156, 12.254], [5.953, 2.95, 6.209], [1.637, 7.895, 9.41], [3.028, 3.04, 11.498], [3.918, 0.04, 8.795], [9.749, 5.968, 10.282], [9.656, 8.908, 13.451], [4.264, 8.948, 9.165], [9.634, 3.344, 5.738], [9.035, 6.769, 6.41], [1.346, 0.962, 8.6], [1.469, 3.392, 11.766], [6.276, 0.182, 12.246], [6.416, 5.857, 6.029], [0.327, 8.333, 10.249], [2.049, 9.017, 6.449], [6.783, 1.982, 10.355], [10.226, 0.905, 8.631], [6.825, 6.348, 10.076], [4.352, 7.884, 7.901], [3.193, 3.701, 6.558], [1.615, 6.277, 9.27], [4.429, 3.85, 11.582], [0.735, 9.336, 5.592], [3.019, 8.408, 10.071], [4.329, 5.283, 12.245], [9.304, 1.963, 7.797], [0.413, 1.856, 16.224], [8.743, 6.346, 7.982], [9.842, 10.011, 7.904], [9.726, 7.571, 12.519], [4.4, 3.028, 5.645], [8.186, 8.294, 10.678], [3.531, 5.275, 7.039], [5.02, 3.879, 10.052], [9.079, 7.847, 16.279], [7.236, 1.981, 5.893], [2.794, 10.474, 6.557], [9.833, 9.723, 6.304], [7.792, 6.409, 5.454], [0.304, 0.551, 11.752], [7.728, 1.914, 13.182], [3.943, 6.858, 6.665], [10.068, 0.719, 10.26], [7.516, 4.09, 9.077], [8.15, 9.079, 14.146], [2.828, 7.73, 5.852], [3.059, 2.506, 7.68], [2.815, 0.906, 7.91], [5.657, 8.793, 9.956], [2.254, 0.318, 18.89], [4.328, 0.215, 17.29], [2.448, 4.937, 15.679], [3.896, 3.007, 17.828], [0.469, 5.582, 23.115], [2.297, 5.418, 19.446], [0.41, 7.056, 15.966], [0.507, 1.612, 19.426], [2.22, 8.247, 22.01], [7.467, 5.583, 23.115], [10.311, 5.499, 14.972], [9.273, 1.855, 16.056], [7.469, 6.835, 21.532], [5.754, 2.833, 19.801], [9.218, 8.246, 22.013], [5.861, 5.482, 19.357], [7.466, 4.111, 21.727], [5.715, 2.996, 22.017], [0.467, 9.362, 21.728], [9.216, 4.435, 23.542], [7.469, 0.331, 23.121], [7.466, 1.585, 21.54], [0.992, 0.365, 16.425], [0.468, 0.33, 23.122], [5.722, 9.684, 23.543], [2.218, 4.433, 23.545], [2.213, 4.313, 17.76], [2.259, 2.728, 19.9], [7.47, 9.364, 21.724], [4.942, 6.554, 14.787], [9.113, 9.045, 18.044], [1.03, 2.731, 15.063], [5.713, 1.627, 23.494], [7.251, 7.703, 17.939], [2.216, 6.875, 23.483], [0.566, 6.717, 19.346], [5.718, 6.878, 23.485], [3.966, 5.583, 23.113], [7.604, 6.504, 19.54], [3.964, 4.11, 21.725], [9.216, 9.682, 23.546], [9.219, 1.625, 23.494], [2.412, 9.585, 17.112], [9.184, 8.082, 19.813], [5.62, 4.091, 17.969], [2.215, 1.623, 23.496], [5.72, 9.264, 18.284], [5.715, 4.437, 23.539], [3.877, 1.478, 19.264], [5.677, 8.004, 19.93], [6.281, 0.746, 15.007], [2.216, 2.993, 22.02], [0.467, 6.834, 21.53], [3.968, 6.836, 21.53], [2.22, 9.681, 23.54], [9.284, 5.586, 19.405], [9.22, 6.876, 23.487], [0.604, 8.324, 17.849], [2.21, 7.875, 19.975], [0.468, 1.583, 21.538], [2.386, 7.669, 16.048], [5.556, 0.312, 19.61], [9.216, 2.995, 22.019], [3.898, 6.811, 19.405], [3.965, 1.584, 21.538], [5.72, 8.247, 22.011], [0.797, 2.706, 17.647], [3.97, 0.33, 23.121], [3.972, 9.363, 21.727], [9.15, 2.504, 19.863], [7.367, 1.517, 19.335], [0.468, 4.11, 21.728], [7.332, 0.1, 13.634], [3.232, 9.976, 15.035], [2.235, 9.21, 13.625], [3.552, 6.334, 15.867], [1.37, 4.51, 12.886], [3.89, 8.319, 18.081], [4.878, 10.338, 15.601], [5.456, 2.876, 12.438], [0.731, 5.736, 17.542], [3.147, 7.844, 13.149], [4.04, 5.643, 17.504], [1.119, 4.392, 14.564], [6.702, 4.785, 16.332], [0.5, 8.717, 14.394], [7.506, 2.723, 15.426], [9.912, 0.14, 18.859], [6.996, 7.185, 15.603], [5.809, 8.874, 16.123], [9.589, 10.353, 12.663], [4.53, 6.848, 12.979], [6.917, 2.504, 17.586]]}, "structure_after_r2SCAN": {"cell_angstrom": [10.5, 10.5, 29.0], "elements": "O O O Si O Si O Si O O O Si Si O Si O Si O O Si O O O Si Si O O O Si Si O Si O Si O Si O Si O Si O O Si O Si O O O O Si O O O O O O O O O O Si O Si O Si O O O O O Si O O O O O Hf O Hf Hf Hf Hf O O O O Hf O O Hf O O Hf O O Hf O O Hf O O O Hf O O O O Hf O Hf Hf O O O Hf O Hf O Hf O Hf O O Hf O O O O O O O O O O Hf Hf O Hf O Hf O O Hf O Al O Al Al O O Al O O O O Al O O Ce O Ce O O Al O", "tags": "000101100101110000010110110111000110101010011011010010101100001101010001111121112211212122222212221121112121221222111212111222212112112122122112111111111111111111111", "positions_angstrom": [[5.747, 2.725, 7.798], [1.735, 3.892, 5.83], [0.318, 4.396, 7.976], [6.227, 3.144, 9.276], [6.294, 5.914, 7.658], [6.509, 1.787, 11.865], [0.888, 3.883, 10.272], [0.259, 4.372, 6.349], [9.318, 0.576, 5.568], [7.447, 10.426, 17.748], [5.131, 6.697, 5.562], [9.579, 7.5, 10.835], [0.467, 5.152, 9.415], [0.61, 2.13, 12.121], [8.843, 1.992, 6.228], [10.344, 5.91, 5.946], [7.461, 5.685, 8.76], [9.013, 8.357, 6.208], [1.593, 8.544, 7.932], [6.639, 7.81, 10.768], [6.5, 4.325, 5.607], [6.066, 7.575, 12.28], [1.528, 10.202, 12.11], [5.953, 2.95, 6.209], [1.646, 7.896, 9.403], [3.054, 3.008, 11.475], [3.918, 0.04, 8.795], [9.754, 5.956, 10.278], [9.613, 8.976, 13.353], [4.257, 8.953, 9.146], [9.634, 3.344, 5.738], [9.035, 6.769, 6.41], [1.346, 0.962, 8.6], [1.495, 3.407, 11.677], [6.232, 0.228, 12.195], [6.416, 5.857, 6.029], [0.328, 8.336, 10.237], [2.049, 9.017, 6.449], [6.739, 1.964, 10.275], [10.226, 0.905, 8.631], [6.828, 6.343, 10.087], [4.352, 7.884, 7.901], [3.193, 3.701, 6.558], [1.622, 6.282, 9.269], [4.421, 3.875, 11.516], [0.735, 9.336, 5.592], [3.028, 8.402, 10.067], [4.316, 5.32, 12.146], [9.304, 1.963, 7.797], [0.329, 1.886, 15.923], [8.743, 6.346, 7.982], [9.842, 10.011, 7.904], [9.62, 7.608, 12.471], [4.4, 3.028, 5.645], [8.188, 8.319, 10.579], [3.531, 5.275, 7.039], [5.007, 3.909, 9.998], [9.017, 7.799, 15.969], [7.236, 1.981, 5.893], [2.794, 10.474, 6.557], [9.833, 9.723, 6.304], [7.792, 6.409, 5.454], [0.272, 0.622, 11.686], [7.753, 1.972, 13.011], [3.943, 6.858, 6.665], [10.008, 0.761, 10.237], [7.516, 4.09, 9.077], [8.108, 9.181, 14.052], [2.828, 7.73, 5.852], [3.059, 2.506, 7.68], [2.815, 0.906, 7.91], [5.655, 8.803, 9.94], [2.179, 0.394, 18.588], [4.251, 0.324, 17.006], [2.375, 4.953, 15.478], [3.846, 3.066, 17.491], [0.388, 5.68, 22.761], [2.22, 5.522, 19.207], [0.358, 7.017, 15.696], [0.429, 1.654, 19.092], [2.14, 8.345, 21.656], [7.387, 5.681, 22.761], [10.232, 5.447, 14.743], [9.196, 1.908, 15.712], [7.389, 6.933, 21.177], [5.682, 2.906, 19.45], [9.138, 8.344, 21.659], [5.815, 5.555, 19.041], [7.386, 4.209, 21.373], [5.635, 3.093, 21.663], [0.387, 9.459, 21.373], [9.136, 4.533, 23.188], [7.389, 0.428, 22.767], [7.386, 1.682, 21.185], [0.852, 0.383, 16.166], [0.388, 0.428, 22.767], [5.642, 9.781, 23.188], [2.138, 4.531, 23.19], [2.132, 4.322, 17.596], [2.177, 2.86, 19.495], [7.39, 9.462, 21.37], [4.875, 6.613, 14.615], [9.046, 9.126, 17.684], [1.025, 2.712, 14.778], [5.633, 1.725, 23.139], [7.138, 7.791, 17.537], [2.136, 6.973, 23.128], [0.484, 6.8, 19.032], [5.638, 6.976, 23.131], [3.886, 5.681, 22.759], [7.516, 6.62, 19.189], [3.884, 4.208, 21.371], [9.136, 9.78, 23.191], [9.139, 1.723, 23.139], [2.316, 9.622, 16.824], [9.065, 8.194, 19.454], [5.544, 4.163, 17.678], [2.135, 1.721, 23.142], [5.657, 9.368, 17.944], [5.635, 4.535, 23.185], [3.821, 1.538, 18.921], [5.625, 8.093, 19.573], [6.226, 0.931, 14.83], [2.136, 3.09, 21.666], [0.387, 6.932, 21.176], [3.888, 6.933, 21.176], [2.14, 9.779, 23.186], [9.187, 5.696, 19.084], [9.14, 6.974, 23.133], [0.514, 8.374, 17.524], [2.136, 7.998, 19.609], [0.387, 1.681, 21.184], [2.314, 7.68, 15.792], [5.505, 0.391, 19.285], [9.136, 3.093, 21.665], [3.819, 6.912, 19.078], [3.885, 1.682, 21.184], [5.64, 8.345, 21.657], [0.678, 2.757, 17.329], [3.89, 0.428, 22.766], [3.892, 9.461, 21.372], [9.08, 2.589, 19.515], [7.324, 1.588, 18.997], [0.388, 4.208, 21.374], [7.347, 0.212, 13.536], [3.151, 10.056, 14.799], [2.187, 9.243, 13.438], [3.464, 6.351, 15.651], [1.408, 4.597, 12.719], [3.844, 8.403, 17.734], [4.791, 10.494, 15.32], [5.478, 2.939, 12.384], [0.663, 5.749, 17.296], [3.102, 7.882, 12.966], [3.962, 5.696, 17.273], [1.082, 4.391, 14.367], [6.617, 4.845, 15.995], [0.482, 8.764, 14.237], [7.45, 2.901, 15.161], [9.81, 0.194, 18.569], [6.912, 7.329, 15.258], [5.736, 9.019, 15.748], [9.556, 10.432, 12.61], [4.486, 6.901, 12.82], [6.905, 2.627, 17.275]]}, "run_times": ["melt and quench of 2 cells with the learned potential PET-MAD, 64 runs (165 atoms): 2,062 to 5,563 s each on 4 vCPUs (AMD EPYC, Intel Xeon).", "r²SCAN relaxation, 128 runs (165 atoms): 349 to 7,947 s each on 16 vCPUs (AMD EPYC, Intel Xeon).", "HSE06 single point, 4 runs (165 atoms): 695 to 924 s each on 16 vCPUs (AMD EPYC)."]}